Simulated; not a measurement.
{"formula": "Ca2ScSbO6", "space_group": "P2_1/c", "property": "electric field gradients and quadrupole couplings", "method": {"name": "r²SCAN", "program": "dft", "known_error": "In our tests on 74 crystals, 83 quadrupole couplings of various elements lay typically 10% from the measured ones, and within 25% four times in five, though small ones can be far off."}, "notes": ["The gradients are for atoms at rest. Vzz is the tensor's principal value of largest size. A coupling is the size of eQVzz/h, for the isotope's tabulated quadrupole moment Q (Stone, IAEA, INDC(NDS)-0833, 2021). A site's number counts its element's sites in the structure's order.", "Spin–orbit coupling is left out, which can move the gradients at and beside Sb. In our tests it moved some heavy elements' by next to nothing, and Bi's in Bi₂Se₃ by over half.", "The remaining notes are on the crystal's structure and ground state.", "The gap in r²SCAN is typically 20 to 30% too narrow, by our tests."], "caution": "Some of these results are doubtful; see the notes after them.", "values": {"sites": {"Ca": {"Vzz_1e21_V_per_m2": -2.43, "asymmetry": 0.09, "isotope": "43Ca", "quadrupole_coupling_size_MHz": 2.4, "highest_NQR_line_MHz": 0.513}, "Sc": {"Vzz_1e21_V_per_m2": -0.56, "asymmetry": 0.9, "isotope": "45Sc", "quadrupole_coupling_size_MHz": 2.97, "highest_NQR_line_MHz": 0.582}, "Sb": {"Vzz_1e21_V_per_m2": -1.39, "asymmetry": 0.79, "Vzz_axis": "at 46° to its shortest bond (to O)", "isotope": "121Sb", "quadrupole_coupling_size_MHz": 18.2, "highest_NQR_line_MHz": 5.0}, "O1": {"Vzz_1e21_V_per_m2": 7.61, "asymmetry": 0.07, "isotope": "17O", "quadrupole_coupling_size_MHz": 4.71, "highest_NQR_line_MHz": 1.41}, "O2": {"Vzz_1e21_V_per_m2": 7.4, "asymmetry": 0.23, "isotope": "17O", "quadrupole_coupling_size_MHz": 4.58, "highest_NQR_line_MHz": 1.36}, "O3": {"Vzz_1e21_V_per_m2": 7.44, "asymmetry": 0.23, "isotope": "17O", "quadrupole_coupling_size_MHz": 4.61, "highest_NQR_line_MHz": 1.37}}}, "structure": {"cell": {"a": 5.49, "b": 5.643, "c": 9.582, "beta": 124.95}, "sites": [["Ca", "4e", 0.2624, 0.05, 0.7497], ["Sc", "2a", 0, 0, 0], ["Sb", "2d", 0.5, 0, 0.5], ["O", "4e", 0.1616, 0.0329, 0.2574], ["O", "4e", 0.2581, 0.6972, 0.049], ["O", "4e", 0.3583, 0.2109, 0.0518]], "relaxed_in": "r²SCAN", "starting_structure": "a calculated one from the Materials Project"}, "ground_state": {"method": "r²SCAN", "program": "dft", "energy_above_hull_meV_per_atom": 0, "magnetic_order": "none"}, "notes_on_the_results": {"notes": ["By Löwdin's projections, Sb's p orbital along the axis of Vzz holds 0.61 electrons, and the two across it 0.60 each on average. These counts move charge from anions to cations, so they compare only between sites with like neighbours, and to about 0.03 electron. So small an imbalance says little about the gradient.", "Where the asymmetry is near 1, Vzz's sign and axis say little."]}, "run_times": {"this_property": ["r²SCAN single point with electric field gradients (20 atoms, 150 k-points): 5 s on 16 vCPUs (AMD EPYC).", "r²SCAN single point (20 atoms, 150 k-points): 16 s on 16 vCPUs (Intel Xeon).", "Together these used 5.6 vCPU-minutes."]}}